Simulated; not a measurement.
{"material": "ScGe on AlGaN₂(10-10)", "family": "contacts to nitride semiconductors", "design": {"semiconductor": "AlGaN2", "face": "(10-10)", "contact": "ScGe"}, "name": "ScGe on AlGaN₂(10-10)", "semiconductor": "AlGaN2", "semiconductor_face": "(10-10)", "contact": "ScGe", "contact_structure": "CrB type", "contact_space_group": "Cmcm", "spin": "none, so any magnetic order is left out", "terminating_element": null, "segregated_element": null, "method": "Periodic cells of alternating semiconductor and contact, each with two interfaces and its own orientation of the contact, which takes the strain. The learned potential PET-MAD chose each cell's endings and arrangement. Our DFT code then relaxed all but the semiconductor's middle in r²SCAN (PAW, 480 eV). A barrier joins r²SCAN's Fermi level to the bulk's HSE06 band edges through the electrostatic potential in that middle, with spin–orbit coupling in the valence edge. It is the named face's, and the interface energy is the mean of that face's and the opposite one's. The interface energy is against the bulk semiconductor and the strained contact, whose strain energy is the learned potential's, at the chemical potentials given, which are in the middle of any range that is left free, and against the pure element for any added atoms. That with no reservoir has each cell at the potentials that favour it least, of those that the two crystals allow with the difference between the two mixed elements held as given. A relaxation has settled once its forces are under 0.12 eV/Å and the next step promises under 0.03 eV, or once they are under 0.35 eV/Å and two steps have gained under 0.03 eV.", "check_against_measurements": {"summary": "This method failed its comparison with measurements on such contacts. Against published electron barriers of 13 contacts on GaN and AlN, it was 1.16 eV off (root mean square), though studies of n-type and p-type layers differ by more than that among themselves. Within one study, the difference between two contacts was 1.00 eV off, which is worse than the 0.42 eV of predicting none. AlGaN₂, BN, most compounds and interface energies are unchecked. That comparison came before the search was made to favour stoichiometric faces, and a rerun of most of its cases was still worse than predicting none. The calculated gaps of GaN and AlN are 3.15 and 5.61 eV, against a measured 3.43 (Liu et al., MRS Proceedings) and 6.02 (Physical Review B 82, 075208, 2010). So these values are this method's, and aren't known to be a real contact's.", "properties": {}}, "notes": ["with one cell, the barrier is that of the arrangement found, and another search could give a different one", "this face is nonpolar, but the ordered crystal's two sides differ, so the barrier is one side's, and is rough, as the potential's slope in the semiconductor's middle is followed in a straight line to the face", "every interface is clean and at 0 K; the search lets the outer 3 to 4 Å of each crystal mix, which for a reactive metal can take up most or all of the contact, as that may be only 11 Å thick", "the search is short and can miss the lowest arrangement, and the barriers have no image lowering or band bending", "the k-mesh is shifted to leave out the zone's centre, so states at a band's very edge aren't sampled; a negative barrier means that the Fermi level lies in the band, and its size is rough", "VASP supplied the band edges' small steps from the k-mesh to the true extrema, and the spin–orbit shift", "the two mixed elements' chemical potentials differ as the energies of formation of AlN and GaN do, or as nearly as the contact allows", "in choosing the cells, any more or less N than a stoichiometric face has was priced at whichever end of the semiconductor's range of chemical potentials favours it least", "AlGaN₂ is an ordered crystal, which stands for the alloy with equal parts"], "electron_barrier_eV": 1.67, "hole_barrier_eV": 2.52, "hse06_band_gap_eV": 4.18, "interface_energy_J_per_m2": 0.88, "interface_energy_with_no_reservoir_J_per_m2": 1.19, "values_are": "means over the cells", "cells_without_a_result": 0, "barrier_standard_error_eV": 0.27, "barrier_standard_error_is": "from the 0.27 eV by which such a contact's cells usually scatter", "chemical_potentials_against_the_elements_eV": {"Al": -2.6, "Ga": -0.65, "N": -0.65, "Sc": -0.91, "Ge": -0.91}, "cells": [{"contact_face": "(001)", "contact_strains_percent": [4.5, 1.1], "area_angstrom2": 64.1, "formula": "Al36Ga40Ge20N77Sc22", "electron_barrier_eV": 1.67, "hole_barrier_eV": 2.52, "interface_energy_J_per_m2": 0.88, "rough_electron_barrier_at_the_opposite_face_eV": 1.71, "k_mesh": [4, 4, 1], "largest_force_eV_per_angstrom": 0.079, "relaxation_settled": true, "thickest_mixed_layer_angstrom": 0.4, "contact_atoms": 42, "contact_atoms_over_3.6_angstrom_from_the_semiconductors": 25, "structure_from_the_learned_potential": {"lattice_angstrom": [[6.291, 5.098, 0.0], [-6.291, 5.098, 0.0], [0.998, 0.454, 39.673]], "species": ["Sc", "Sc", "Ge", "Ge", "Ge", "Sc", "Ge", "Ge", "Ge", "Sc", "Sc", "Sc", "Sc", "Ga", "N", "N", "N", "N", "Ga", "Ga", "Ga", "N", "Al", "Al", "Al", "Al", "N", "N", "N", "Ga", "Ga", "N", "N", "N", "N", "Ga", "Ga", "N", "N", "Al", "Al", "Al", "Al", "N", "N", "N", "N", "N", "N", "Ga", "Ga", "Ga", "Ga", "Al", "N", "Al", "N", "Al", "N", "Al", "N", "Ga", "N", "Ga", "N", "Ga", "N", "Ga", "N", "Al", "N", "Al", "N", "Al", "N", "Al", "N", "Ga", "N", "Ga", "N", "Ga", "N", "Ga", "N", "Al", "N", "Al", "N", "Al", "N", "Al", "N", "Ga", "N", "Ga", "N", "Ga", "N", "Ga", "N", "Al", "N", "Al", "N", "Al", "N", "Al", "N", "Ga", "N", "Ga", "N", "Ga", "N", "Ga", "N", "Al", "N", "Al", "N", "Al", "N", "Al", "N", "Ga", "N", "Ga", "N", "Ga", "N", "Ga", "N", "Al", "Al", "Al", "Al", "N", "N", "N", "N", "N", "Ga", "N", "N", "Ga", "N", "Ga", "Ga", "Al", "N", "Al", "Al", "N", "Al", "N", "N", "N", "N", "Ga", "Ga", "N", "Ga", "N", "Ga", "Sc", "Sc", "Sc", "Ge", "N", "Ge", "Sc", "Sc", "Ge", "Ge", "Ge", "Sc", "Ge", "Ge", "Ge", "Sc", "Sc", "Sc", "Sc", "Sc", "Sc", "Ge", "Ge", "Ge", "Ge", "Ge", "Ge", "Sc", "Sc", "Sc"], "cartesian_positions_angstrom": [[-2.212, 7.405, -17.175], [2.229, 7.409, -17.173], [-2.13, 4.606, -17.033], [2.156, 4.607, -17.028], [0.009, 9.789, -16.988], [0.006, 2.395, -16.983], [0.006, 7.707, -15.625], [2.088, 2.872, -15.133], [-2.078, 2.874, -15.129], [4.678, 4.983, -14.416], [-4.678, 4.985, -14.409], [1.583, 5.587, -14.346], [-1.583, 5.594, -14.346], [-0.007, 2.469, -13.379], [-0.001, 0.499, -13.235], [3.196, 5.721, -13.126], [-3.195, 5.722, -13.125], [-0.001, 5.688, -13.103], [0.004, 7.701, -13.092], [2.818, 7.699, -13.07], [-2.818, 7.702, -13.07], [-0.001, 3.164, -11.534], [0.0, 10.21, -11.362], [0.0, 5.072, -11.35], [3.156, 5.116, -11.33], [-3.154, 5.116, -11.331], [-3.147, 3.224, -11.308], [3.146, 3.225, -11.307], [-0.001, 8.319, -11.29], [-1.555, 2.53, -10.479], [1.554, 2.529, -10.48], [4.731, 5.679, -10.444], [-4.731, 5.679, -10.444], [-1.566, 5.664, -10.44], [1.566, 5.664, -10.44], [-1.568, 7.628, -10.385], [1.567, 7.628, -10.385], [-1.558, 3.201, -8.665], [1.557, 3.201, -8.665], [-1.57, 5.094, -8.614], [1.571, 5.094, -8.614], [4.723, 5.106, -8.613], [-4.723, 5.106, -8.613], [1.573, 8.309, -8.605], [-1.574, 8.309, -8.605], [-3.146, 5.676, -7.724], [3.145, 5.676, -7.724], [-0.0, 5.674, -7.718], [-0.0, 0.58, -7.715], [-0.0, 2.541, -7.719], [-3.159, 7.641, -7.718], [3.158, 7.64, -7.718], [-0.0, 7.638, -7.694], [0.001, 5.103, -5.893], [-0.0, 3.209, -5.913], [-3.145, 5.106, -5.896], [-3.141, 3.211, -5.913], [3.146, 5.106, -5.896], [3.141, 3.211, -5.913], [0.001, 0.01, -5.892], [-0.0, 8.311, -5.898], [-1.573, 2.55, -4.994], [4.718, 5.681, -4.994], [1.573, 7.647, -4.994], [1.573, 5.681, -4.994], [1.573, 2.55, -4.994], [-4.718, 5.681, -4.994], [-1.573, 7.647, -4.994], [-1.573, 5.681, -4.994], [1.573, 5.109, -3.178], [1.573, 3.217, -3.178], [-1.573, 5.109, -3.178], [-1.573, 3.217, -3.178], [4.718, 5.109, -3.178], [-1.573, 8.314, -3.178], [-4.718, 5.109, -3.178], [1.573, 8.314, -3.178], [0.0, 2.55, -2.27], [0.0, 0.584, -2.27], [-3.145, 2.55, -2.27], [3.145, 5.681, -2.27], [3.145, 2.55, -2.27], [-3.145, 5.681, -2.27], [0.0, 7.647, -2.27], [0.0, 5.681, -2.27], [3.145, 5.109, -0.454], [3.145, 3.217, -0.454], [0.0, 5.109, -0.454], [0.0, 3.217, -0.454], [0.0, 0.012, -0.454], [0.0, 8.314, -0.454], [-3.145, 5.109, -0.454], [-3.145, 3.217, -0.454], [1.573, 2.55, 0.454], [-4.718, 5.681, 0.454], [-1.573, 2.55, 0.454], [4.718, 5.681, 0.454], [-1.573, 7.647, 0.454], [-1.573, 5.681, 0.454], [1.573, 7.647, 0.454], [1.573, 5.681, 0.454], [4.718, 5.109, 2.27], [-1.573, 8.314, 2.27], [1.573, 5.109, 2.27], [1.573, 3.217, 2.27], [-4.718, 5.109, 2.27], [1.573, 8.314, 2.27], [-1.573, 5.109, 2.27], [-1.573, 3.217, 2.27], [3.145, 2.55, 3.178], [-3.145, 5.681, 3.178], [0.0, 2.55, 3.178], [0.0, 0.584, 3.178], [0.0, 7.647, 3.178], [0.0, 5.681, 3.178], [-3.145, 2.55, 3.178], [3.145, 5.681, 3.178], [0.0, 0.012, 4.994], [0.0, 8.314, 4.994], [3.145, 5.109, 4.994], [3.145, 3.217, 4.994], [-3.145, 5.109, 4.994], [-3.145, 3.217, 4.994], [0.0, 5.109, 4.994], [0.0, 3.217, 4.994], [-1.567, 7.652, 5.893], [-1.572, 5.686, 5.898], [1.571, 2.551, 5.882], [-4.722, 5.684, 5.898], [1.571, 7.648, 5.898], [1.571, 5.687, 5.909], [-1.575, 2.55, 5.901], [4.721, 5.685, 5.915], [-4.726, 5.102, 7.689], [-1.568, 5.105, 7.688], [1.57, 5.116, 7.713], [4.728, 5.114, 7.723], [1.567, 3.221, 7.703], [-1.553, 8.317, 7.727], [1.566, 8.309, 7.741], [-1.581, 3.209, 7.751], [-3.15, 5.681, 8.568], [-3.145, 7.651, 8.567], [3.149, 5.687, 8.623], [-0.02, 5.691, 8.623], [0.014, 2.538, 8.607], [0.024, 0.574, 8.65], [3.126, 7.632, 8.639], [0.003, 7.653, 8.652], [-3.162, 5.101, 10.328], [3.15, 3.238, 10.369], [-0.05, 5.114, 10.416], [3.149, 5.12, 10.431], [0.029, 3.22, 10.444], [-6.221, 5.127, 10.473], [-3.208, 3.21, 10.524], [0.014, 8.325, 10.549], [1.54, 5.656, 11.268], [4.754, 5.724, 11.301], [-1.569, 2.591, 11.312], [-1.614, 7.664, 11.31], [-1.654, 5.71, 11.33], [1.617, 2.564, 11.334], [-4.622, 5.707, 11.393], [1.532, 7.604, 11.514], [-3.065, 5.579, 13.052], [1.154, 5.342, 13.279], [5.087, 5.601, 13.354], [3.249, 3.218, 13.487], [1.22, 7.419, 13.513], [-1.101, 3.184, 13.648], [-0.478, 7.815, 14.714], [2.763, 7.821, 14.922], [-5.248, 5.111, 15.1], [-1.095, 5.128, 15.203], [3.131, 5.036, 15.278], [1.056, 2.73, 15.301], [-1.134, 3.26, 17.035], [3.167, 3.234, 17.099], [1.007, 8.342, 17.024], [5.246, 5.498, 17.057], [-3.208, 5.518, 17.048], [1.008, 5.521, 17.105], [-1.073, 7.868, 18.927], [-3.187, 2.774, 18.898], [0.999, 2.789, 18.911], [-1.091, 5.08, 18.904], [3.112, 5.08, 18.911], [-5.276, 5.099, 18.902], [-1.041, 3.224, 20.748], [3.048, 3.227, 20.753], [1.015, 8.351, 20.785], [5.226, 5.531, 20.72], [-3.201, 5.531, 20.717], [1.011, 5.55, 20.746]]}, "structure_relaxed_in_r2scan": {"lattice_angstrom": [[6.291, 5.098, 0.0], [-6.291, 5.098, 0.0], [1.008, 0.319, 39.604]], "species": ["Sc", "Sc", "Ge", "Ge", "Ge", "Sc", "Ge", "Ge", "Ge", "Sc", "Sc", "Sc", "Sc", "Ga", "N", "N", "N", "N", "Ga", "Ga", "Ga", "N", "Al", "Al", "Al", "Al", "N", "N", "N", "Ga", "Ga", "N", "N", "N", "N", "Ga", "Ga", "N", "N", "Al", "Al", "Al", "Al", "N", "N", "N", "N", "N", "N", "Ga", "Ga", "Ga", "Ga", "Al", "N", "Al", "N", "Al", "N", "Al", "N", "Ga", "N", "Ga", "N", "Ga", "N", "Ga", "N", "Al", "N", "Al", "N", "Al", "N", "Al", "N", "Ga", "N", "Ga", "N", "Ga", "N", "Ga", "N", "Al", "N", "Al", "N", "Al", "N", "Al", "N", "Ga", "N", "Ga", "N", "Ga", "N", "Ga", "N", "Al", "N", "Al", "N", "Al", "N", "Al", "N", "Ga", "N", "Ga", "N", "Ga", "N", "Ga", "N", "Al", "N", "Al", "N", "Al", "N", "Al", "N", "Ga", "N", "Ga", "N", "Ga", "N", "Ga", "N", "Al", "Al", "Al", "Al", "N", "N", "N", "N", "N", "Ga", "N", "N", "Ga", "N", "Ga", "Ga", "Al", "N", "Al", "Al", "N", "Al", "N", "N", "N", "N", "Ga", "Ga", "N", "Ga", "N", "Ga", "Sc", "Sc", "Sc", "Ge", "N", "Ge", "Sc", "Sc", "Ge", "Ge", "Ge", "Sc", "Ge", "Ge", "Ge", "Sc", "Sc", "Sc", "Sc", "Sc", "Sc", "Ge", "Ge", "Ge", "Ge", "Ge", "Ge", "Sc", "Sc", "Sc"], "cartesian_positions_angstrom": [[-2.218, 7.451, -17.173], [2.232, 7.454, -17.167], [-2.154, 4.64, -16.973], [2.155, 4.64, -16.974], [0.002, 9.839, -16.917], [0.002, 2.418, -16.974], [0.006, 7.644, -15.68], [2.079, 2.837, -15.13], [-2.063, 2.843, -15.125], [4.684, 5.037, -14.401], [-4.683, 5.041, -14.399], [1.576, 5.617, -14.355], [-1.578, 5.632, -14.357], [0.003, 2.492, -13.418], [-0.0, 0.517, -13.203], [3.171, 5.73, -13.104], [-3.172, 5.733, -13.102], [-0.001, 5.711, -13.094], [0.002, 7.741, -13.116], [2.818, 7.724, -13.09], [-2.817, 7.727, -13.085], [0.001, 3.176, -11.522], [-0.0, 10.217, -11.361], [-0.0, 5.084, -11.357], [3.149, 5.124, -11.333], [-3.149, 5.123, -11.334], [-3.147, 3.231, -11.303], [3.147, 3.233, -11.299], [0.0, 8.328, -11.272], [-1.55, 2.537, -10.495], [1.55, 2.537, -10.494], [4.728, 5.688, -10.431], [-4.728, 5.688, -10.431], [-1.565, 5.674, -10.423], [1.564, 5.674, -10.423], [-1.567, 7.636, -10.397], [1.568, 7.636, -10.398], [-1.558, 3.204, -8.657], [1.557, 3.204, -8.656], [-1.57, 5.098, -8.62], [1.57, 5.099, -8.621], [4.722, 5.11, -8.621], [-4.722, 5.11, -8.621], [1.575, 8.312, -8.597], [-1.574, 8.312, -8.596], [-3.145, 5.679, -7.715], [3.146, 5.678, -7.716], [0.0, 5.678, -7.708], [0.0, 0.582, -7.708], [-0.0, 2.542, -7.725], [-3.159, 7.642, -7.725], [3.159, 7.642, -7.726], [0.0, 7.64, -7.701], [0.0, 5.104, -5.899], [-0.0, 3.209, -5.906], [-3.146, 5.106, -5.902], [-3.141, 3.21, -5.906], [3.146, 5.106, -5.902], [3.141, 3.21, -5.906], [0.0, 0.01, -5.898], [0.0, 8.311, -5.891], [-1.573, 2.55, -4.994], [4.718, 5.681, -4.994], [1.573, 7.647, -4.994], [1.573, 5.681, -4.994], [1.573, 2.55, -4.994], [-4.718, 5.681, -4.994], [-1.573, 7.647, -4.994], [-1.573, 5.681, -4.994], [1.573, 5.109, -3.178], [1.573, 3.217, -3.178], [-1.573, 5.109, -3.178], [-1.573, 3.217, -3.178], [4.718, 5.109, -3.178], [-1.573, 8.314, -3.178], [-4.718, 5.109, -3.178], [1.573, 8.314, -3.178], [0.0, 2.55, -2.27], [0.0, 0.584, -2.27], [-3.145, 2.55, -2.27], [3.145, 5.681, -2.27], [3.145, 2.55, -2.27], [-3.145, 5.681, -2.27], [0.0, 7.647, -2.27], [0.0, 5.681, -2.27], [3.145, 5.109, -0.454], [3.145, 3.217, -0.454], [0.0, 5.109, -0.454], [0.0, 3.217, -0.454], [0.0, 0.012, -0.454], [0.0, 8.314, -0.454], [-3.145, 5.109, -0.454], [-3.145, 3.217, -0.454], [1.573, 2.55, 0.454], [-4.718, 5.681, 0.454], [-1.573, 2.55, 0.454], [4.718, 5.681, 0.454], [-1.573, 7.647, 0.454], [-1.573, 5.681, 0.454], [1.573, 7.647, 0.454], [1.573, 5.681, 0.454], [4.718, 5.109, 2.27], [-1.573, 8.314, 2.27], [1.573, 5.109, 2.27], [1.573, 3.217, 2.27], [-4.718, 5.109, 2.27], [1.573, 8.314, 2.27], [-1.573, 5.109, 2.27], [-1.573, 3.217, 2.27], [3.145, 2.55, 3.178], [-3.145, 5.681, 3.178], [0.0, 2.55, 3.178], [0.0, 0.584, 3.178], [0.0, 7.647, 3.178], [0.0, 5.681, 3.178], [-3.145, 2.55, 3.178], [3.145, 5.681, 3.178], [0.0, 0.012, 4.994], [0.0, 8.314, 4.994], [3.145, 5.109, 4.994], [3.145, 3.217, 4.994], [-3.145, 5.109, 4.994], [-3.145, 3.217, 4.994], [0.0, 5.109, 4.994], [0.0, 3.217, 4.994], [-1.565, 7.652, 5.902], [-1.572, 5.687, 5.887], [1.57, 2.551, 5.891], [-4.721, 5.686, 5.888], [1.571, 7.648, 5.912], [1.572, 5.69, 5.898], [-1.575, 2.551, 5.915], [4.722, 5.688, 5.903], [-4.727, 5.107, 7.696], [-1.567, 5.111, 7.694], [1.57, 5.123, 7.72], [4.727, 5.121, 7.729], [1.564, 3.226, 7.692], [-1.548, 8.322, 7.714], [1.566, 8.313, 7.739], [-1.579, 3.214, 7.747], [-3.148, 5.69, 8.554], [-3.143, 7.658, 8.568], [3.148, 5.7, 8.608], [-0.018, 5.702, 8.608], [0.017, 2.547, 8.628], [0.021, 0.586, 8.634], [3.128, 7.641, 8.663], [0.001, 7.662, 8.676], [-3.163, 5.115, 10.337], [3.156, 3.253, 10.336], [-0.049, 5.13, 10.423], [3.148, 5.132, 10.439], [0.036, 3.235, 10.442], [-6.225, 5.146, 10.482], [-3.203, 3.221, 10.52], [0.006, 8.339, 10.543], [1.538, 5.67, 11.244], [4.749, 5.738, 11.285], [-1.558, 2.607, 11.336], [-1.628, 7.675, 11.329], [-1.651, 5.724, 11.312], [1.64, 2.59, 11.357], [-4.625, 5.733, 11.359], [1.523, 7.604, 11.529], [-3.078, 5.59, 13.069], [1.14, 5.354, 13.29], [5.066, 5.6, 13.354], [3.243, 3.188, 13.461], [1.182, 7.408, 13.501], [-1.136, 3.152, 13.676], [-0.509, 7.806, 14.754], [2.708, 7.809, 14.899], [-5.263, 5.115, 15.043], [-1.105, 5.132, 15.181], [3.13, 5.013, 15.243], [1.056, 2.704, 15.318], [-1.135, 3.28, 17.036], [3.174, 3.219, 17.1], [1.01, 8.321, 17.058], [5.254, 5.49, 17.044], [-3.221, 5.5, 17.028], [1.014, 5.491, 17.085], [-1.058, 7.864, 18.89], [-3.189, 2.775, 18.86], [1.001, 2.793, 18.85], [-1.096, 5.072, 18.91], [3.12, 5.074, 18.905], [-5.273, 5.111, 18.864], [-1.022, 3.163, 20.694], [3.048, 3.175, 20.704], [1.021, 8.353, 20.767], [5.24, 5.474, 20.718], [-3.216, 5.471, 20.726], [1.012, 5.499, 20.777]]}}], "notes_on_the_results": {"notes": ["the search could add or remove atoms at the chemical potentials given, as if from a reservoir, and the interface energy includes what that gained; had the two crystals been their only source, with pure elements left over or the alloy's proportions shifted, the same cells would give 1.19 J/m², or less if those elements reacted in turn"]}, "run_times": ["structure search with the learned potential PET-MAD (195 atoms): 843 s on 16 vCPUs (AMD EPYC).", "r²SCAN relaxation in our DFT code (195 atoms): 444 s on 16 vCPUs (Intel Xeon).", "r²SCAN single point in our DFT code (195 atoms): 2,255 s on 16 vCPUs (Intel Xeon)."]}